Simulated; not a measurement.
{"formula": "BaPt2Ge2", "space_group": "C2/m", "property": "Bader charges", "method": {"name": "r²SCAN, with Bader's analysis of the density", "program": "our DFT code", "known_error": "In our tests on over 100 crystals, our DFT code's and VASP's mean charges of an element differed by 0.01 e in the median, and by about 0.3 e at most, in perchlorates, where our DFT code's match a calculation with all the electrons."}, "notes": ["A Bader charge is not an oxidation state: in a salt it's usually smaller, and in an alloy it also counts how the atoms share the space.", "Our own script averages the atoms' charges, and gives any maximum of the density on a bond between two like atoms of a non-metal or metalloid to those atoms.", "Electrons between the atoms, as in an electride, count as an atom's unless the density has a maximum there.", "The values leave out spin–orbit coupling."], "values": {"mean_charges_e": {"Ba": 1.37, "Pt": -0.87, "Ge": 0.18}, "mean_basin_volumes_Å3": {"Ba": 27.4, "Pt": 23.6, "Ge": 20.6}}, "structure": {"cell": {"a": 5.712, "b": 7.078, "c": 6.228, "beta": 113.08}, "sites": [["Ba", "2a", 0, 0, 0], ["Pt", "4h", 0, 0.2089, 0.5], ["Ge", "4i", 0.3781, 0, 0.6695]], "relaxed_in": "r²SCAN", "starting_structure": "a calculated one from the Alexandria database"}, "ground_state": {"method": "r²SCAN", "program": "our DFT code", "energy_above_hull_meV_per_atom": 24, "magnetic_order": "none"}, "notes_on_the_results": {"notes": ["The remaining notes are on the crystal's structure and ground state.", "The crystal lies 24 meV per atom above another structure of this formula, one from OQMD in space group C2/c."]}, "run_times": {"this_property": ["Our DFT code, r²SCAN single point with Bader charges (5 atoms, 768 k-points): 36 s on 4 vCPUs (Intel Xeon)."]}}